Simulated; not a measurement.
{"formula": "La3CI5", "space_group": "P-1", "property": "electric field gradients and quadrupole couplings", "method": {"name": "r²SCAN+rVV10", "program": "dft", "known_error": "In our tests on 74 crystals, 83 quadrupole couplings of various elements lay typically 10% from the measured ones, and within 25% four times in five, though small ones can be far off."}, "notes": ["The gradients are for atoms at rest. Vzz is the tensor's principal value of largest size. A coupling is the size of eQVzz/h, for the isotope's tabulated quadrupole moment Q (Stone, IAEA, INDC(NDS)-0833, 2021). A site's number counts its element's sites in the structure's order.", "Spin–orbit coupling is left out, which can move the gradients at and beside I. In our tests it moved some heavy elements' by next to nothing, and Bi's in Bi₂Se₃ by over half."], "caution": "Some of these results are doubtful; see the notes after them.", "values": {"sites": {"La1": {"Vzz_1e21_V_per_m2": 5.7, "asymmetry": 0.95, "isotope": "139La", "quadrupole_coupling_size_MHz": 28.4, "highest_NQR_line_MHz": 5.48}, "La2": {"Vzz_1e21_V_per_m2": -6.66, "asymmetry": 0.93, "isotope": "139La", "quadrupole_coupling_size_MHz": 33.2, "highest_NQR_line_MHz": 6.44}, "La3": {"Vzz_1e21_V_per_m2": -13.5, "asymmetry": 0.33, "isotope": "139La", "quadrupole_coupling_size_MHz": 67.5, "highest_NQR_line_MHz": 14.3}, "C": {"Vzz_1e21_V_per_m2": -2.71, "asymmetry": 0.04}, "I1": {"Vzz_1e21_V_per_m2": 13.3, "asymmetry": 0.81, "Vzz_axis": "along b (towards a neighbouring La)", "isotope": "127I", "quadrupole_coupling_size_MHz": 221, "highest_NQR_line_MHz": 60.2}, "I2": {"Vzz_1e21_V_per_m2": -5.1, "asymmetry": 0.44, "Vzz_axis": "at 56° to its shortest bond (to La)", "isotope": "127I", "quadrupole_coupling_size_MHz": 84.8, "highest_NQR_line_MHz": 24.6}, "I3": {"Vzz_1e21_V_per_m2": -15.0, "asymmetry": 0.74, "Vzz_axis": "at 86° to its shortest bond (to La)", "isotope": "127I", "quadrupole_coupling_size_MHz": 249, "highest_NQR_line_MHz": 68.8}, "I4": {"Vzz_1e21_V_per_m2": -7.99, "asymmetry": 0.57, "Vzz_axis": "at 87° to its shortest bond (to La)", "isotope": "127I", "quadrupole_coupling_size_MHz": 133, "highest_NQR_line_MHz": 37.7}, "I5": {"Vzz_1e21_V_per_m2": 8.49, "asymmetry": 0.24, "Vzz_axis": "towards a neighbouring La", "isotope": "127I", "quadrupole_coupling_size_MHz": 141, "highest_NQR_line_MHz": 41.9}}}, "structure": {"cell": {"a": 7.971, "b": 9.7, "c": 9.773, "alpha": 107.71, "beta": 97.35, "gamma": 105.31}, "sites": [["La", "2i", 0.0271, 0.2252, 0.4204], ["La", "2i", 0.1072, 0.5389, 0.2705], ["La", "2i", 0.3842, 0.641, 0.6865], ["C", "2i", 0.0882, 0.5312, 0.5419], ["I", "2i", 0.0921, 0.8743, 0.3134], ["I", "2i", 0.1783, 0.2213, 0.1307], ["I", "2i", 0.2665, 0.5874, 0.9712], ["I", "2i", 0.3604, 0.9731, 0.782], ["I", "2i", 0.4531, 0.3042, 0.5943]], "relaxed_in": "r²SCAN+rVV10", "starting_structure": "a calculated one from the Materials Project"}, "ground_state": {"method": "r²SCAN+rVV10", "program": "dft", "energy_above_hull_meV_per_atom": 2, "magnetic_order": "none"}, "notes_on_the_results": {"notes": ["By Löwdin's projections, I1's p orbital along the axis of Vzz holds 1.68 electrons, and the two across it 1.81 each on average; I3's p orbital along the axis of Vzz holds 1.86 electrons, and the two across it 1.72 each on average; I5's p orbital along the axis of Vzz holds 1.70 electrons, and the two across it 1.77 each on average. These counts move charge from anions to cations, so they compare only between sites with like neighbours, and to about 0.03 electron. In our tests an imbalance of under 0.2 electron followed the gradient poorly.", "Where the asymmetry is near 1, Vzz's sign and axis say little.", "The remaining notes are on the crystal's structure and ground state.", "In r²SCAN+rVV10, a gap as narrow as this crystal's is often half the real one, or less."]}, "run_times": {"this_property": ["r²SCAN+rVV10 single point with electric field gradients (18 atoms, 80 k-points): 30 s on 16 vCPUs (AMD EPYC).", "r²SCAN+rVV10 single point (18 atoms, 80 k-points): 55 s on 16 vCPUs (AMD EPYC).", "Together these used 23 vCPU-minutes."]}}